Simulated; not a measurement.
{"formula": "Fe2Rh", "space_group": "Cmcm", "property": "orbital make-up of the electronic states", "method": {"name": "r²SCAN, with Löwdin's projections of the states", "program": "our DFT code", "known_error": "In our tests on 61 crystals, our DFT code and VASP agreed within 0.05 eV on a centre and 1 point on a share nine times in ten, but another choice of orbitals often changes a share by 10 to 60% of itself, and typically moves a centre by 0.1 eV, or by 0.3 for an early metal's d and 0.7 for a metal's p."}, "notes": ["Our DFT code projects the states on free atoms' orbitals, made orthogonal by Löwdin's method, and our own script averages over energy, so counts and shares are approximate.", "A shell's centre is the mean energy of the middle 80% of its filled states, over all its element's atoms, and its marks are the means around their 10% and 90% points. Its count includes its share of the bonds, so a formally empty shell has one too.", "Energies are from the Fermi level, and states are counted down to −12 eV. A shell may have gaps between its marks, so its centre is a mean and needn't be a level. Weight in a distant band can pull a mark far out, and the centre too.", "Densities of states are of both spins, and are converged to about 5%, except beside narrow peaks and in dips. Those at the Fermi level are averaged over about 0.1 eV, so beside a steep edge they take in its tail.", "The rest of the states lies in shells that aren't named, such as most elements' outer s, or in no orbital, as between the atoms. Most metals' empty p shells aren't projected on, so their neighbours' counts and shares take in part of that weight.", "The remaining notes are on the crystal's structure and ground state.", "r²SCAN puts the magnetic metals Cr, Fe and Co too low in energy beside many of their compounds, so one that has been made can seem unstable, most of all where that element is among its competing phases.", "r²SCAN can give a metal moments that are too large, or that the real one lacks, and can choose the wrong order."], "caution": "The crystal's structure or ground state is in some doubt; see the notes after the results.", "structure": {"cell": {"a": 2.935, "b": 12.592, "c": 4.184}, "sites": [["Fe", "4c", 0, 0.0876, 0.25], ["Fe", "4c", 0, 0.7495, 0.25], ["Rh", "4c", 0, 0.417, 0.25]], "relaxed_in": "r²SCAN", "starting_structure": "a calculated one from the Alexandria database"}, "values": {"filled_shells": {"Fe 3d": {"electrons_per_atom": 6.6, "centre_eV": -3.14, "lower_mark_eV": -5.2, "upper_mark_eV": -1.1}, "Rh 4d": {"electrons_per_atom": 8.4, "centre_eV": -3.17, "lower_mark_eV": -5.4, "upper_mark_eV": -1.3}}, "states_at_the_fermi_level_per_eV_per_atom": 0.39, "mean_states_per_eV_per_atom_in_ranges_from_the_fermi_level": {"−1.5 to 0 eV": 0.88, "−0.3 to 0 eV": 0.4, "0 to 0.3 eV": 0.44, "0 to 1.5 eV": 0.88}, "shares_at_the_fermi_level_percent": {"Fe 3d": 66, "Rh 4d": 15, "the rest": 19}, "states_at_the_fermi_level_per_eV_per_atom_of_its_element": {"Fe 3d": 0.38, "Rh 4d": 0.18}}, "ground_state": {"method": "r²SCAN", "program": "our DFT code", "energy_above_hull_meV_per_atom": 9, "magnetic_order": "ferromagnetic"}, "notes_on_the_results": {"notes": ["Within 1.5 eV of the Fermi level the density of states, per eV and atom and averaged over about 0.1 eV, is highest (1.66) at −1.30 eV. Within 1.5 eV of the Fermi level it is lowest (0.37) at −0.30 eV.", "The remaining notes are on the crystal's structure and ground state.", "Another structure of this formula, one from OQMD in space group I4/mmm, lies 5 meV per atom below the crystal.", "The ground state leaves out spin–orbit coupling, which is strong on Rh, and can change or remove the moments, and with them the order and any gap."]}, "run_times": {"this_property": ["Our DFT code, r²SCAN single point with density of states (6 atoms, 1,296 k-points, 8,464-point k-mesh for the density of states, spin-polarised): 40 s on 16 vCPUs (AMD EPYC)."]}}